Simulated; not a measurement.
{"material": "amorphous SiO₂/largely crystalline HfO₂ with an oxide layer of 50% Ce and 50% Li", "family": "dipole layers between amorphous silica and largely crystalline hafnia", "design": {"dopant": "Li", "codopant": "Ce", "share": 50}, "added_cations_1e14_per_cm2": {"Ce": 3.63, "Li": 3.63}, "method": "Learned potentials made this structure. NEP89 quenched the two films, and PET-MAD relaxed them, and then, with every mass set to 25 u, melted the middle of the stack at 5000 K, held it at 3200 K for 4.5 ps, cooled it to 1400 K in 9 ps and then to 100 K, and relaxed it. r²SCAN at 500 eV (PAW, Γ point, dipole correction) then relaxed it for up to 12 steps, towards 0.12 eV/Å. Atoms tagged 0 stayed where the potentials put them, and those tagged 2 moved as one body. The undoped stacks' and crystalline oxides' values were calculated beforehand in the DFT code, with the same PAW files. A threshold shift is the vacuum step of a blank, which is the same stack with a layer of HfO₂, less this stack's.", "check_against_measurements": "This method missed its check: for six elements, differences between mean shifts were 0.32 V off, where 0.25 was allowed and predicting no change gives 0.44. That supports a large change's direction, and not its size. The other quantities are unchecked. No measured shift was compared for Ce. No measured shift was compared for Li.", "limits": "There is no silicon channel, gate metal or fixed charge, and the layer was put at the interface by hand. The potentials have no explicit long-range electrostatics. PET-MAD's energies favour large dipoles more than r²SCAN's do, so it probably exaggerates differences between layers. The slab's free faces can set its gap. The melt's height is fixed by an assumed volume for each oxide, which the added thickness mostly repeats.", "note": "This is one small glass. Its step scatters from glass to glass by 0.6 to 1.2 V, depending on the layer, so only the mean of many is a prediction. A state's shares are as the DFT code divides it among the atoms, and another division would give other shares.", "zero_of_the_shifts": "The blank only adds HfO₂ to HfO₂, which should shift nothing, yet its vacuum step lies 0.26 ± 0.05 V from that of the stack with no layer, for an unknown cause. So the zero of these shifts is unsure by about that much, and those from the blank were mostly more negative than the measured ones.", "threshold_shift_of_all_cells_V": {"mean": -0.729, "standard_error": 0.064, "cells": 121, "mean_from_the_stack_with_no_layer": -0.467}, "r2SCAN": {"vacuum_step_hafnia_less_silica_eV": -0.779, "slab_gap_eV": 0.903, "highest_filled_state_shares": {"O": 0.95, "Si": 0.0, "Hf": 0.05, "Li": 0.0, "Ce": 0.0}, "lowest_empty_state_shares": {"O": 0.03, "Si": 0.0, "Hf": 0.0, "Li": 0.0, "Ce": 0.96}, "threshold_shift_V": -0.59, "largest_force_left_eV_per_angstrom": 0.08, "dopants": {"Ce": {"effective_coordination_number": 4.27, "oxygen_bond_angstrom": 2.187, "share_of_its_oxygens_on_Si": 0.47, "share_of_its_oxygens_on_Hf": 0.58}, "Li": {"effective_coordination_number": 3.5, "oxygen_bond_angstrom": 2.01, "share_of_its_oxygens_on_Si": 0.33, "share_of_its_oxygens_on_Hf": 0.67}}, "Si_O_Si_bridges": 41, "oxygens_on_one_Si": 14, "O_O_bonds": 0}, "structure_from_the_learned_potentials": {"cell_angstrom": [10.5, 10.5, 28.0], "elements": "O O Si O O O O Si Si O O Si O O O Si O O Si Si Si O O Si O O O Si O O Si Si O O O O O Si Si O O O Si Si O O Si O O Si O O O O O O O O O Si O Si Si O O O O Si Si O O Si Hf O O O Hf Hf O O O Hf O Hf O Hf Hf O O Hf Hf O O O O Hf O O O O Hf Hf O Hf Hf O O O O O O O O O Hf Hf Hf Hf O O O O O Hf O O Hf O O O O Hf O O O Hf Hf O O O Hf O O O Li O O Li O O O Ce O O O Ce O Li Li O Ce Ce", "tags": "100010111010110001101101111100110011101101010001000101011110010100001000112212121111212222222122211212122112112211121222122111111112122211221221111111111111111111", "positions_angstrom": [[9.568, 2.238, 10.892], [0.514, 7.755, 7.974], [7.578, 5.099, 6.012], [5.448, 2.96, 7.366], [10.375, 0.681, 14.628], [6.96, 9.418, 5.795], [6.9, 9.624, 15.234], [8.535, 3.224, 11.714], [2.681, 0.502, 9.474], [1.35, 4.02, 5.428], [5.956, 0.675, 10.623], [0.034, 3.964, 6.412], [1.251, 1.213, 9.835], [10.368, 8.881, 13.282], [3.249, 5.728, 5.658], [6.077, 6.374, 8.266], [7.47, 6.648, 5.438], [9.747, 6.266, 9.582], [10.152, 0.933, 10.084], [3.808, 7.034, 6.422], [5.512, 3.53, 11.168], [7.071, 3.002, 11.054], [5.039, 7.69, 5.593], [9.274, 9.158, 12.086], [8.728, 4.895, 11.573], [8.839, 7.55, 11.75], [7.398, 9.003, 10.152], [6.153, 7.951, 10.563], [6.71, 7.757, 7.699], [0.316, 5.029, 7.604], [6.305, 10.072, 9.514], [4.73, 0.782, 11.681], [4.504, 6.445, 7.796], [2.979, 3.756, 7.499], [10.001, 10.021, 10.882], [3.388, 0.192, 10.906], [8.756, 3.032, 13.321], [4.164, 3.02, 8.323], [9.602, 6.217, 11.179], [8.112, 10.054, 12.697], [4.05, 3.232, 5.175], [1.87, 5.979, 9.519], [5.555, 2.891, 5.76], [0.802, 9.927, 14.167], [9.461, 0.794, 8.606], [3.743, 1.508, 8.732], [9.966, 0.881, 7.076], [5.113, 8.909, 9.668], [0.534, 10.145, 6.764], [2.902, 4.169, 5.908], [2.411, 9.718, 8.503], [6.265, 6.466, 9.866], [6.595, 4.036, 5.248], [5.711, 4.785, 12.196], [0.008, 2.388, 6.8], [4.605, 2.384, 11.922], [8.821, 5.807, 14.287], [5.832, 7.741, 12.122], [0.567, 6.106, 11.837], [0.559, 6.25, 8.614], [9.084, 4.483, 5.846], [5.435, 3.57, 15.431], [1.488, 8.949, 7.418], [2.855, 5.017, 11.881], [8.576, 0.774, 6.266], [6.12, 1.372, 5.585], [6.996, 5.216, 7.547], [7.029, 0.372, 6.521], [2.067, 6.189, 11.13], [2.605, 8.134, 6.532], [6.599, 0.377, 8.145], [6.583, 7.89, 6.074], [1.533, 8.99, 17.364], [5.199, 2.123, 19.109], [6.291, 5.541, 22.817], [1.372, 0.293, 21.011], [3.894, 3.74, 18.683], [2.483, 9.04, 21.293], [0.144, 8.993, 18.965], [9.148, 3.791, 20.812], [7.955, 1.99, 19.218], [10.098, 4.211, 14.567], [0.208, 7.388, 17.038], [1.395, 5.656, 17.228], [3.848, 2.043, 22.781], [2.729, 4.906, 13.871], [10.396, 0.289, 22.398], [3.902, 0.293, 20.817], [9.097, 2.042, 22.772], [2.486, 2.042, 21.302], [7.732, 5.54, 21.289], [9.095, 5.545, 22.768], [6.292, 9.036, 22.817], [2.436, 3.866, 17.159], [1.039, 2.041, 22.825], [5.147, 0.287, 22.402], [3.899, 3.79, 20.818], [3.055, 9.036, 19.051], [7.613, 3.836, 17.396], [6.618, 3.788, 21.01], [4.054, 7.116, 18.696], [5.146, 7.288, 22.395], [1.177, 5.54, 15.142], [5.146, 3.789, 22.403], [7.734, 2.04, 21.295], [7.952, 5.654, 19.168], [2.672, 5.511, 19.142], [1.369, 3.791, 21.012], [5.005, 3.325, 16.981], [5.183, 5.341, 18.731], [9.146, 7.289, 20.806], [6.619, 0.289, 21.008], [8.065, 9.068, 19.075], [2.803, 0.292, 17.066], [6.619, 1.964, 17.621], [10.394, 3.79, 22.4], [9.326, 0.231, 18.664], [2.482, 5.542, 21.295], [1.038, 5.543, 22.819], [9.15, 0.294, 20.81], [1.533, 9.021, 15.293], [3.897, 7.288, 20.811], [6.291, 2.037, 22.821], [4.003, 0.447, 18.703], [10.417, 2.142, 18.681], [5.544, 0.172, 17.484], [9.204, 3.795, 18.621], [8.167, 7.113, 16.996], [2.662, 2.018, 19.108], [6.374, 2.225, 15.309], [4.861, 10.426, 13.032], [10.394, 7.29, 22.392], [5.613, 7.544, 17.602], [1.365, 7.291, 21.0], [3.849, 9.038, 22.767], [7.732, 9.039, 21.287], [6.74, 5.793, 17.438], [0.242, 0.106, 17.168], [6.616, 7.29, 21.0], [1.04, 9.037, 22.817], [9.347, 7.367, 18.644], [9.098, 9.041, 22.763], [3.847, 5.543, 22.773], [2.743, 7.194, 17.179], [9.494, 7.18, 15.563], [10.439, 5.431, 18.631], [1.225, 3.44, 13.708], [6.829, 9.02, 17.264], [4.12, 3.675, 14.519], [10.187, 3.705, 16.489], [6.189, 5.056, 15.415], [8.042, 0.562, 14.637], [2.018, 10.443, 13.233], [8.192, 0.747, 17.021], [4.767, 3.75, 9.7], [6.902, 6.059, 13.369], [2.662, 7.661, 11.387], [1.695, 1.792, 12.926], [5.222, 10.485, 15.628], [3.623, 6.774, 14.003], [3.509, 8.619, 13.069], [1.279, 1.946, 17.008]]}, "structure_after_r2SCAN": {"cell_angstrom": [10.5, 10.5, 28.0], "elements": "O O Si O O O O Si Si O O Si O O O Si O O Si Si Si O O Si O O O Si O O Si Si O O O O O Si Si O O O Si Si O O Si O O Si O O O O O O O O O Si O Si Si O O O O Si Si O O Si Hf O O O Hf Hf O O O Hf O Hf O Hf Hf O O Hf Hf O O O O Hf O O O O Hf Hf O Hf Hf O O O O O O O O O Hf Hf Hf Hf O O O O O Hf O O Hf O O O O Hf O O O Hf Hf O O O Hf O O O Li O O Li O O O Ce O O O Ce O Li Li O Ce Ce", "tags": "100010111010110001101101111100110011101101010001000101011110010100001000112212121111212222222122211212122112112211121222122111111112122211221221111111111111111111", "positions_angstrom": [[9.557, 2.161, 10.9], [0.514, 7.755, 7.974], [7.578, 5.099, 6.012], [5.448, 2.96, 7.366], [10.575, 0.879, 14.441], [6.96, 9.418, 5.795], [6.797, 9.454, 14.912], [8.523, 3.204, 11.634], [2.682, 0.497, 9.472], [1.35, 4.02, 5.428], [5.949, 0.657, 10.652], [0.034, 3.964, 6.412], [1.239, 1.169, 9.841], [9.828, 9.072, 13.431], [3.249, 5.728, 5.658], [6.077, 6.374, 8.266], [7.47, 6.648, 5.438], [9.746, 6.273, 9.577], [10.148, 0.882, 10.076], [3.808, 7.034, 6.422], [5.52, 3.566, 11.1], [7.09, 3.117, 10.886], [5.039, 7.69, 5.593], [9.004, 9.19, 11.965], [8.982, 4.806, 11.577], [8.75, 7.537, 11.714], [7.371, 8.989, 10.131], [6.085, 7.965, 10.511], [6.71, 7.757, 7.699], [0.316, 5.029, 7.604], [6.284, 10.087, 9.511], [4.701, 0.805, 11.69], [4.504, 6.445, 7.796], [2.979, 3.756, 7.499], [9.948, 9.963, 10.86], [3.404, 0.199, 10.887], [8.564, 2.917, 13.237], [4.164, 3.02, 8.323], [9.624, 6.25, 11.176], [7.846, 10.187, 12.428], [4.05, 3.232, 5.175], [1.896, 5.998, 9.455], [5.555, 2.891, 5.76], [0.639, 9.913, 13.995], [9.461, 0.794, 8.606], [3.743, 1.508, 8.732], [9.966, 0.881, 7.076], [5.087, 8.931, 9.604], [0.534, 10.145, 6.764], [2.902, 4.169, 5.908], [2.411, 9.718, 8.503], [6.236, 6.47, 9.868], [6.595, 4.036, 5.248], [5.691, 4.827, 12.129], [0.008, 2.388, 6.8], [4.674, 2.413, 11.882], [8.508, 5.819, 14.1], [5.744, 7.814, 12.075], [0.619, 6.364, 11.792], [0.559, 6.25, 8.614], [9.084, 4.483, 5.846], [5.144, 3.4, 15.143], [1.488, 8.949, 7.418], [2.793, 5.008, 11.75], [8.576, 0.774, 6.266], [6.12, 1.372, 5.585], [6.996, 5.216, 7.547], [7.029, 0.372, 6.521], [2.108, 6.262, 11.041], [2.605, 8.134, 6.532], [6.599, 0.377, 8.145], [6.583, 7.89, 6.074], [1.226, 8.872, 17.125], [4.872, 1.992, 18.82], [5.95, 5.417, 22.504], [1.031, 0.169, 20.698], [3.551, 3.609, 18.371], [2.142, 8.916, 20.98], [-0.173, 8.878, 18.71], [8.808, 3.667, 20.499], [7.633, 1.856, 18.909], [9.842, 4.243, 14.328], [-0.114, 7.299, 16.756], [1.065, 5.537, 16.995], [3.508, 1.919, 22.468], [2.483, 4.862, 13.7], [10.056, 0.165, 22.085], [3.561, 0.169, 20.504], [8.757, 1.918, 22.459], [2.145, 1.918, 20.989], [7.392, 5.416, 20.976], [8.755, 5.421, 22.455], [5.952, 8.912, 22.504], [2.118, 3.756, 16.823], [0.699, 1.917, 22.512], [4.807, 0.163, 22.089], [3.559, 3.666, 20.505], [2.732, 8.918, 18.745], [7.302, 3.702, 17.106], [6.278, 3.664, 20.697], [3.73, 6.99, 18.394], [4.805, 7.164, 22.082], [0.909, 5.536, 14.9], [4.806, 3.665, 22.09], [7.394, 1.916, 20.982], [7.615, 5.539, 18.865], [2.332, 5.382, 18.826], [1.028, 3.667, 20.698], [4.7, 3.185, 16.69], [4.839, 5.212, 18.442], [8.806, 7.165, 20.493], [6.278, 0.165, 20.694], [7.724, 8.952, 18.743], [2.425, 0.18, 16.804], [6.285, 1.84, 17.346], [10.053, 3.666, 22.087], [9.008, 0.088, 18.368], [2.142, 5.418, 20.982], [0.698, 5.419, 22.506], [8.81, 0.17, 20.497], [1.439, 8.939, 15.003], [3.556, 7.164, 20.498], [5.951, 1.913, 22.508], [3.682, 0.331, 18.384], [10.087, 1.998, 18.342], [5.191, 0.084, 17.096], [8.888, 3.662, 18.326], [7.824, 6.97, 16.681], [2.332, 1.902, 18.782], [6.082, 2.062, 15.0], [4.688, 10.495, 13.085], [10.053, 7.166, 22.079], [5.275, 7.408, 17.282], [1.025, 7.167, 20.687], [3.508, 8.914, 22.454], [7.392, 8.915, 20.974], [6.413, 5.654, 17.199], [-0.15, -0.101, 16.809], [6.276, 7.166, 20.687], [0.7, 8.913, 22.504], [9.005, 7.255, 18.34], [8.757, 8.917, 22.45], [3.507, 5.419, 22.46], [2.41, 7.075, 16.903], [9.176, 7.231, 15.306], [10.093, 5.324, 18.366], [0.943, 3.504, 13.397], [6.443, 8.922, 16.913], [3.817, 3.542, 14.262], [9.903, 3.652, 16.21], [5.889, 4.898, 15.166], [7.97, 0.449, 14.464], [1.703, 10.202, 12.818], [7.879, 0.653, 16.72], [4.744, 3.794, 9.666], [6.535, 6.214, 13.442], [2.811, 7.683, 11.27], [1.095, 1.712, 12.915], [5.15, 10.669, 15.042], [3.551, 6.692, 13.864], [3.311, 8.636, 13.077], [0.935, 1.81, 16.665]]}, "run_times": ["melt and quench of 2 cells with the learned potential PET-MAD, 64 runs (162 atoms): 2,129 to 5,358 s each on 4 vCPUs (AMD EPYC, Intel Xeon).", "r²SCAN relaxation, 128 runs (162 atoms): 332 to 5,263 s each on 16 vCPUs (AMD EPYC, Intel Xeon).", "HSE06 single point, 4 runs (162 atoms): 456 to 1,578 s each on 16 vCPUs (AMD EPYC, Intel Xeon)."]}